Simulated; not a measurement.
{"film": "amorphous In–Sn oxide (In:Sn = 1:1)", "defect": "one added H", "series": "Added H atoms in amorphous In–Sn oxide (In:Sn = 1:1), from site to site", "method": "Plane-wave PAW DFT in our DFT code, at the one k-point (¼, ¼, ¼) and at the film's own fixed lattice. r²SCAN found the structures, with the middle of a smooth cutoff at 330 eV in the searches and then at 540 eV. HSE06, DD-PBE0 and HISS are single points at those structures, at 510 eV. DD-PBE0 has 1/ε∞ = 0.252 of exact exchange, by the film's calculated ε∞, and HISS is a double range-separated hybrid. An even number of electrons was relaxed without spin, and then tested for a lower magnetic state in r²SCAN, but in the hybrids only at saddles with a narrow gap. \"HSE06, relaxed\" is no single point, but has each structure converged again in HSE06. At each charge DFT relaxed starting structures about the site, and for a full shell that stayed there a learned potential proposed more. The lowest form at the site was taken, which needn't be the lowest in the cell. Where hops were searched, it then settled, step by step, into any lower minimum that it reaches with its electrons kept, either over less than 0.2 eV or, if that minimum is no hop away, by a way no higher than its lowest hop. Values are for the settled form unless they say otherwise. H was searched throughout one sphere, of radius 3.5 Å about an O, so its forms lie at different places. At +1 it's a hydroxyl. At −1 it was searched as H⁻ on metal, and separately as a hydroxyl beside two electrons that metals trap within 4.2 Å of the H, and a level takes the lower of those in each method unless it says otherwise. That second search mostly began by drawing two metals together as the O between them made way, or by making room for a lone pair on any Sn, Sb or Ge. It had no learned potential, hops or settling, so how fast its form arises is unknown, and charge 0 wasn't started from it. A hop moves an O or H by over 1.5 Å to another site, or changes what an H is bonded to. It keeps any trapped electrons at every minimum and saddle on its way, and in r²SCAN has a barrier back of at least 0.15 eV. Its barrier is r²SCAN's highest saddle over the start, with no zero-point energy or correction for images. Where it has several, those within 0.1 eV of that one were tested too, and some lower ones, as where its prefactor is large. Its rate adds the waiting time over any of them that lengthens the wait by a quarter or more in some method. An untested one may still be the slowest. A rate is along that one way, and counts no time in any minimum but the start. A hop's end may fall further. A single hop may be undone, so these aren't the activation energies of diffusion. Climbing-image nudged elastic bands (NEBs) ran towards the likeliest neighbouring minima. A saddle was sought at each hump, and any that converged was relaxed down both sides, until saddles, or NEBs with no hump, joined the two ends, or a few rounds had run. The lowest hops found are given, with each sort of end in turn. Rates are from harmonic transition-state theory with quantum modes and no thermal expansion, times Skodje and Truhlar's tunnelling factor for a parabolic barrier. A prefactor is one saddle's rate divided by exp(−barrier/kT), so it includes the zero-point energy, which the barrier leaves out. Every method's rate has r²SCAN's prefactor, in which any other mode within 15 cm⁻¹ of zero counts as 15. The modes are the whole cell's, at the lower cutoff. Structures and charges are r²SCAN's. A metal counts as bonded to O and to H within 2.65 and 2.45 Å for In and 2.6 and 2.35 Å for Sn. A bond to O is broken or made if it passes that by 0.15 Å on both sides. Coordinates are in Å from the O, the vacant site, the H or the middle of two H.", "film's_making": "The film is modelled by 6 cubic and periodic cells of 154 atoms, with no surface and no hydrogen of their own. They're fully oxidised (In at +3, Sn at +4), so no cation dopes them, and they have no carriers. A learned potential cooled each from a melt, at 30 K/ps from 1,900 to 700 K, at no pressure. Its cations began mixed at random, and cells so small can't show whether they would separate. 1 more of this film's cells was dropped for beginning to crystallise. r²SCAN relaxed the cells to zero pressure, though a cube keeps a shear stress, mostly of 1 to 2 GPa, and aged them: it put a vacancy (neutral, and +2) or a proton at each O, or a hydride beside each metal atom, relaxed, undid that and relaxed again, and kept forms that were over 0.04 eV lower with no O–O or metal–metal bond. A wider search can still find lower ones. A sputtered or ALD film isn't made so, and its structure may differ.", "known_errors": "A random sample of defects was repeated, across some tens of amorphous oxides of In or Sn with various other cations. At the same structures, 55 r²SCAN barriers differed in VASP by 0.04 eV (root mean square; 5% of their mean). Against the RPA at the same structures, 227 barriers differed by 14% of their mean in r²SCAN, 8% in HSE06, 7% in DD-PBE0 and 18% in HISS (root mean squares). On average r²SCAN's were 7% lower, and HISS's 7% higher. The following tests are of the same methods in amorphous In–Ga–Zn oxides, and not in this film. At 34 sites r²SCAN's search was repeated with twice the effort and another seed. Of their 50 lowest barriers, 37 stayed within 0.05 eV. The rest moved by a median of 24%, and three several-fold, mostly as the defect began in another form. At the full cutoff and with opposite finite differences, 12 hops' r²SCAN prefactors moved by 0.08 of a decade (root mean square; 20%), but the harmonic approximation itself wasn't tested. Converged again in cells eight times as large, in r²SCAN at the lower cutoff, 61 barriers moved by 0.10 eV (root mean square; 12% of their mean), and most where the defect rearranges the film widely. Nine more had saddles whose filled level lay over r²SCAN's conduction edge or within 0.3 eV of it, and at least four of those ionised. Even with their electrons kept at the defect, the nine fell by 25% on average (17% in HSE06 at those structures), and two by over 75%. ", "lab_check": "Nothing that this method gives for defects in this film has been checked against measurements. Against six measured amorphous oxides with Sn or Mg, HSE06's gaps were on average 31% too narrow, and HISS's and DD-PBE0's 12 and 15% off (root mean squares). What follows is of the same method in oxides of In, Ga and Zn alone. We found no measurement of single hops in a film, or of H⁻'s, so only H⁺'s long-range diffusion was tested. For H⁺ in crystalline In₂O₃, HSE06's diffusivity at 450 °C was 6 times the measured one, within our bar of 30 times, but its activation energy was 44% (0.21 eV) too high, which misses our bar of 25%. In amorphous InGaZnO₄, HSE06's diffusivity (a geometric mean of eight cells) was off from four measured ones by a factor of 12 (from the logarithms' root mean square), within the bar of 30, being about 12 times too low at 100 °C and 19 times too high at 400. Its activation energy was 54% (0.44 eV) over the slope through those four, which misses the bar of 25%, and the other methods' were 46 to 68% over. The search was widened after the first comparison, in which HSE06 had a factor of 14 and 61%. The four are from one study, by way of a later paper's figure, of films rich in H whose ratio we took to be 1:1:1, and don't lie on one line: deuterium's slope up to 200 °C is 0.89 eV, and H's from 300 °C is 1.29. In crystalline ZnO, where we set no bar as measured slopes disagree, HSE06's diffusivity at 300 °C was about 85 times two measured ones, which traps may lower. Models of films' anneals and transistors' drift that were built on like calculations have missed their tests against measurements.", "cell": {"atoms": "In28 Sn28 O98", "side_Å": 12.61, "film's_density_g/cm³": 6.7}, "site": "cell 3, site 122, an O that was chosen at random, apart from its cell's others", "charges": [{"charge": "+1", "start": {"hydrogen_is": "a hydroxyl", "hydrogen": [{"nearest_O_Å": 0.99, "next_O_Å": 1.64, "between_those_O_Å": 2.6, "nearest_O's_metals": "Sn at 2.06 Å (6 O), In at 2.22 Å (6 O)", "Bader_charge_e": 0.64}]}, "search": "17 relaxations at neighbouring places, 36 NEBs and 35 saddles", "hops": [{"hop": "the proton moves to another O", "saddles_on_the_way": 1, "H_moves_Å": [2.62], "film's_change": {"furthest_move": "In by 0.85 Å", "move_over_0.5_Å": "1 In", "bonds_broken": "1 In–O", "bonds_made": "1 In–O"}, "saddle": {"its_unstable_mode_moves_most": "H", "hydrogen": [{"nearest_O_Å": 1.198, "next_O_Å": 1.26, "between_those_O_Å": 2.43, "nearest_O's_metals": "Sn at 2.05 Å (6 O), Sn at 2.21 Å (6 O), In at 2.48 Å (6 O)", "Bader_charge_e": 0.62}], "atoms_within_3.5_Å_of_the_moving_H_xyz": "H 0.00 0.00 0.00; O 0.06 -0.43 -1.12; O 0.02 0.10 1.25; In -1.42 -1.80 0.32; O -2.38 0.08 -0.04; O 2.46 0.61 0.28; Sn 1.99 0.00 -1.63; In -1.67 1.71 1.19; In 1.94 -1.27 1.33; O 0.51 -2.82 0.67; O 1.54 1.91 -2.09; O 2.61 -1.76 -0.77; O -0.58 3.27 0.27; Sn -0.64 -1.21 -3.06; Sn -0.39 -0.30 3.32; O -1.35 -1.93 2.43", "imaginary_wavenumber_cm⁻¹": 1033}, "end": {"hydrogen_is": "a hydroxyl", "hydrogen": [{"nearest_O_Å": 0.999, "next_O_Å": 1.63, "between_those_O_Å": 2.48, "nearest_O's_metals": "Sn at 2.07 Å (6 O), Sn at 2.12 Å (6 O), In at 2.58 Å (6 O)", "Bader_charge_e": 0.64}]}, "end_over_the_start_eV": {"r²SCAN": 0.66, "HSE06": 0.67, "DD-PBE0": 0.67, "HISS": 0.71, "HSE06, relaxed": 0.66}, "barrier_eV": {"r²SCAN": 1.12, "HSE06": 1.19, "DD-PBE0": 1.2, "HISS": 1.32, "HSE06, relaxed": 1.18}, "barrier's_range_across_methods": {"eV": 0.19, "percent_of_their_mean": 16}, "zero-point_change_eV": -0.15, "rates": {"100 °C": {"prefactor_THz": 3000.0, "log10_of_the_rate_per_second": {"r²SCAN": 0.3, "HSE06": -0.6, "DD-PBE0": -0.7, "HISS": -2.3, "HSE06, relaxed": -0.5}, "range_in_decades": 2.6, "H's_rate_over_D's": 5.1}, "250 °C": {"prefactor_THz": 710.0, "log10_of_the_rate_per_second": {"r²SCAN": 4.0, "HSE06": 3.4, "DD-PBE0": 3.3, "HISS": 2.2, "HSE06, relaxed": 3.5}, "range_in_decades": 1.9, "H's_rate_over_D's": 3.0}, "400 °C": {"prefactor_THz": 360.0, "log10_of_the_rate_per_second": {"r²SCAN": 6.1, "HSE06": 5.6, "DD-PBE0": 5.6, "HISS": 4.7, "HSE06, relaxed": 5.7}, "range_in_decades": 1.4, "H's_rate_over_D's": 2.3}}}, {"hop": "the proton moves to another O", "saddles_on_the_way": 1, "H_moves_Å": [2.62], "film's_change": {"furthest_move": "In by 0.83 Å", "move_over_0.5_Å": "1 In and 1 O", "bonds_broken": "1 In–O", "bonds_made": "1 In–O and 1 Sn–O"}, "saddle": {"its_unstable_mode_moves_most": "H", "hydrogen": [{"nearest_O_Å": 1.213, "next_O_Å": 1.26, "between_those_O_Å": 2.43, "nearest_O's_metals": "Sn at 2.00 Å (5 O), In at 2.10 Å (5 O)", "Bader_charge_e": 0.63}], "atoms_within_3.5_Å_of_the_moving_H_xyz": "H 0.00 0.00 0.00; O -0.33 1.10 -0.39; O -0.11 -1.15 0.50; In -2.22 0.55 0.35; O 2.17 -0.64 -0.67; Sn 0.91 2.56 0.18; O 0.71 1.82 2.11; O -0.34 -1.85 -2.18; Sn -0.63 -1.50 2.45; In 1.66 -2.54 0.42; O -2.75 -1.04 -0.93; O -2.27 -0.38 2.17; In -1.57 -2.79 -0.61; Sn 1.59 -1.28 -2.55; O 1.21 0.64 -3.03", "imaginary_wavenumber_cm⁻¹": 1027}, "end": {"hydrogen_is": "a hydroxyl", "hydrogen": [{"nearest_O_Å": 0.981, "next_O_Å": 2.06, "between_those_O_Å": 3.03, "nearest_O's_metals": "Sn at 2.15 Å (6 O), In at 2.19 Å (6 O)", "Bader_charge_e": 0.62}]}, "end_over_the_start_eV": {"r²SCAN": 0.41, "HSE06": 0.41, "DD-PBE0": 0.41, "HISS": 0.43, "HSE06, relaxed": 0.4}, "barrier_eV": {"r²SCAN": 1.23, "HSE06": 1.17, "DD-PBE0": 1.18, "HISS": 1.19, "HSE06, relaxed": 1.18}, "barrier's_range_across_methods": {"eV": 0.05, "percent_of_their_mean": 5}, "zero-point_change_eV": -0.1, "rates": {"100 °C": {"prefactor_THz": 300.0, "log10_of_the_rate_per_second": {"r²SCAN": -2.1, "HSE06": -1.4, "DD-PBE0": -1.5, "HISS": -1.6, "HSE06, relaxed": -1.4}, "range_in_decades": 0.7, "H's_rate_over_D's": 5.0}, "250 °C": {"prefactor_THz": 90.0, "log10_of_the_rate_per_second": {"r²SCAN": 2.1, "HSE06": 2.7, "DD-PBE0": 2.6, "HISS": 2.5, "HSE06, relaxed": 2.6}, "range_in_decades": 0.5, "H's_rate_over_D's": 3.0}, "400 °C": {"prefactor_THz": 51.0, "log10_of_the_rate_per_second": {"r²SCAN": 4.5, "HSE06": 4.9, "DD-PBE0": 4.9, "HISS": 4.8, "HSE06, relaxed": 4.9}, "range_in_decades": 0.4, "H's_rate_over_D's": 2.3}}}, {"hop": "the proton moves to another O", "saddles_on_the_way": 2, "at_the_highest": "H turns on its O", "H_moves_Å": [4.04], "film's_change": {"furthest_move": "In by 0.85 Å", "move_over_0.5_Å": "1 In", "bonds_broken": "1 In–O", "bonds_made": "1 In–O"}, "saddle": {"its_unstable_mode_moves_most": "H", "hydrogen": [{"nearest_O_Å": 0.963, "next_O_Å": 2.41, "between_those_O_Å": 3.15, "nearest_O's_metals": "Sn at 2.09 Å (5 O), In at 2.20 Å (6 O)", "Bader_charge_e": 0.57}], "atoms_within_3.5_Å_of_the_moving_H_xyz": "H 0.00 0.00 0.00; O 0.87 0.28 -0.31; O -2.24 0.81 -0.38; O -0.22 -1.35 2.07; In -0.89 0.68 2.30; Sn 0.98 1.28 -2.15; In -1.89 -0.95 -1.74; O -0.21 -2.49 -1.47; O -2.27 -1.79 0.17; O -0.77 0.57 -2.81; Sn -0.63 -2.89 0.47; In 2.87 0.74 0.47; O -0.98 2.66 1.18; O 0.18 2.96 -1.39; Sn -1.77 2.77 -0.79", "imaginary_wavenumber_cm⁻¹": 328}, "end": {"hydrogen_is": "a hydroxyl", "hydrogen": [{"nearest_O_Å": 0.981, "next_O_Å": 2.04, "between_those_O_Å": 2.75, "nearest_O's_metals": "In at 2.21 Å (6 O), In at 2.25 Å (6 O), Sn at 2.41 Å (5 O)", "Bader_charge_e": 0.59}]}, "end_over_the_start_eV": {"r²SCAN": 1.14, "HSE06": 1.19, "DD-PBE0": 1.19, "HISS": 1.3, "HSE06, relaxed": 1.19}, "barrier_eV": {"r²SCAN": 1.36, "HSE06": 1.43, "DD-PBE0": 1.43, "HISS": 1.55, "HSE06, relaxed": 1.42}, "barrier's_range_across_methods": {"eV": 0.19, "percent_of_their_mean": 13}, "zero-point_change_eV": -0.05, "rates": {"100 °C": {"prefactor_THz": 170.0, "log10_of_the_rate_per_second": {"r²SCAN": -4.1, "HSE06": -5.1, "DD-PBE0": -5.1, "HISS": -6.7, "HSE06, relaxed": -5.0}, "range_in_decades": 2.5, "H's_rate_over_D's": 1.3}, "250 °C": {"prefactor_THz": 170.0, "log10_of_the_rate_per_second": {"r²SCAN": 1.1, "HSE06": 0.5, "DD-PBE0": 0.4, "HISS": -0.7, "HSE06, relaxed": 0.5}, "range_in_decades": 1.8, "H's_rate_over_D's": 1.2}, "400 °C": {"prefactor_THz": 170.0, "log10_of_the_rate_per_second": {"r²SCAN": 4.0, "HSE06": 3.5, "DD-PBE0": 3.5, "HISS": 2.6, "HSE06, relaxed": 3.6}, "range_in_decades": 1.4, "H's_rate_over_D's": 1.2}}}]}, {"charge": "−1", "start": {"hydrogen_is": "H on metal", "hydrogen": [{"nearest_O_Å": 2.497, "its_metals": "In at 1.77 Å (5 O), In at 2.10 Å (6 O)", "Bader_charge_e": -0.39}]}, "search": "22 relaxations at neighbouring places, 8 NEBs and 9 saddles", "ionising": "It can give electrons to the conduction band, as it becomes a hydroxyl. In r²SCAN the lowest such way found has its top 0.73 eV over the start. That is only an upper bound, and has no rate, since the band lies well over its true edge at this k-point.", "hops": "None with a converged saddle and its electrons trapped all the way was found within about 2.5 eV, which doesn't show that there is none."}], "note_on_the_runs": "A run of rough relaxations has up to four, with the time of all and the steps of the longest.", "run_times": ["rough r²SCAN relaxations of a search, in our DFT code, 11 runs (155 atoms): 280 to 1,085 s each on 4 vCPUs (AMD EPYC, AMD EPYC 9755, Intel Xeon).", "rough r²SCAN bands, with their saddles and descents, in our DFT code, 44 runs (155 atoms): 165 to 4,770 s each on 4 vCPUs (AMD EPYC, AMD EPYC 9755, Intel Xeon).", "r²SCAN saddle search and single point, in our DFT code, 4 runs (155 atoms): 195 to 279 s each on 8 vCPUs (AMD EPYC, Intel Xeon).", "single points in HSE06, DD-PBE0, HISS, with the search for lower states, in our DFT code, 6 runs (155 atoms): 702 to 1,057 s each on 16 vCPUs (AMD EPYC, Intel Xeon).", "HSE06 saddle search and single point, in our DFT code, 3 runs (155 atoms): 568 to 725 s each on 16 vCPUs (AMD EPYC).", "r²SCAN relaxation and single point, in our DFT code, 3 runs (155 atoms): 253 to 277 s each on 8 vCPUs (AMD EPYC).", "HSE06 relaxation and single point, in our DFT code, 3 runs (155 atoms): 349 to 992 s each on 16 vCPUs (AMD EPYC, Intel Xeon).", "the whole cell's rough r²SCAN force constants, by finite differences, in our DFT code, 4 runs (155 atoms): 2,276 to 2,826 s each on 16 vCPUs (AMD EPYC)."]}